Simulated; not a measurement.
{"formula": "Ca3Bi2", "space_group": "R-3c", "property": "relaxed structure and formation energy", "method": {"name": "r²SCAN+rVV10", "program": "dft"}, "notes": ["A learned potential took the relaxation's first steps, and DFT finished it. No distortion of lower symmetry was looked for, except any that an order of spins or orbitals brings, so the crystal may be unstable against one.", "The values with spin–orbit coupling rest on a further run, with no atom moved. All the others leave it out. In our tests on four compounds of Pb, formation energies lay 0.12 eV per atom below measured enthalpies on average without the coupling, and 0.03 below with it.", "The hull is built from a list of measured and predicted phases of these elements, in the same method. Most of those were relaxed by a learned potential and then loosely by DFT, which in a few left the potential's cell as it was.", "Without spin–orbit coupling, which lowers free atoms of Tl, Pb, Bi and Po, the cohesive energy is too high.", "The formation energy is relative to fcc Ca and rhombohedral Bi.", "Without spin–orbit coupling, the gap in r²SCAN+rVV10 of a compound of Pb, Bi or Po can be far wider than the real one, as it is in PbTe and Bi₂Te₃.", "With spin–orbit coupling a gap in r²SCAN+rVV10 is usually too narrow, so it needn't be nearer the real one than the gap without."], "structure": {"cell": {"a": 8.162, "c": 20.011}, "sites": [["Ca", "18e", 0.2815, 0, 0.25], ["Bi", "12c", 0, 0, 0.1361]], "relaxed_in": "r²SCAN+rVV10", "before_relaxation": {"source": "a calculated one from the Alexandria database", "space_group": "R-3c", "cell": {"a": 8.26, "c": 20.085}, "sites": [["Ca", "18e", 0.2799, 0, 0.25], ["Bi", "12c", 0, 0, 0.135]]}}, "values": {"formation_energy_eV_per_atom": -0.953, "energy_above_hull_meV_per_atom": 103, "cohesive_energy_eV_per_atom": 3.3, "band_gap_eV": 1.23, "gap_is_direct": true, "least_direct_gap_eV": 1.23, "density_g_per_cm3": 4.64, "volume_Å3_per_atom": 38.48, "magnetic_order": "none", "formation_energy_with_spin_orbit_eV_per_atom": -0.933, "band_gap_with_spin_orbit_eV": 0.94, "least_direct_gap_with_spin_orbit_eV": 0.94, "dimensions_of_bonding": 3, "is_polar": false, "nearest_neighbours_Å": {"Ca–Bi": 3.14}, "neighbours": {"Ca": "4 Bi (2 at 3.14 and 2 at 3.24 Å)", "Bi": "6 Ca (3 at 3.14 and 3 at 3.24 Å) [octahedron, angles 76 to 109°]"}, "shortest_distances_of_other_pairs_Å": {"Ca–Ca": 3.98}, "lowest_mixture_of_other_formulas": [{"formula": "Ca5Bi3", "space_group": "Pnma", "share_of_atoms": 0.533, "formation_energy_eV_per_atom": -1.048, "structure_is_from": "the Materials Project"}, {"formula": "Ca4Bi3", "space_group": "I-43d", "share_of_atoms": 0.467, "formation_energy_eV_per_atom": -1.034, "structure_is_by_analogy": true}], "energy_above_that_mixture_meV_per_atom": 88}, "measured": ["Measured on Ca3Bi2 (phase not stated): formation enthalpy -126 kcal/mol (298 K)."], "notes_on_the_results": {"notes": ["The crystal lies 103 meV per atom above another structure of this formula, one from our own calculations in space group Pnma. That structure has a formation energy of −1.056 eV per atom and 33.4 Å³ per atom, and is listed with 20 atoms in its primitive cell. On its own mesh of k-points, that structure's gap is 0.9 eV in r²SCAN+rVV10 (a full calculation, which looks between those k-points, may find it up to 1 eV narrower, or closed).", "No moments survive from a start with parallel spins.", "The band gap is direct, at Γ."], "on_the_method": {"known_error": "On compounds with a large volume per atom in our tests, it missed measured formation enthalpies by 0.06 eV per atom and volumes by 1.7% on average. Its competing phases and elements may have used any of our builds. Put on one zero, their energies agreed within 0.13 meV per atom in nine of ten, but about one magnetic run in fifty ended in another state."}}, "run_times": {"relaxation_and_ground_state": ["The learned potential PET-MAD, first guess at the structure, which DFT may not use (10 atoms): 11 s on 4 vCPUs (AMD EPYC).", "r²SCAN+rVV10 single point, 2 runs (10 atoms): 8 s (16 k-points) and 11 s (3×3×3 k-mesh, spin-polarised) on 4 vCPUs (Intel Xeon).", "r²SCAN+rVV10 relaxation (10 atoms, 3×3×3 k-mesh, 6 steps): 14 s on 4 vCPUs (Intel Xeon).", "r²SCAN+rVV10 relaxation (10 atoms, 5×5×5 k-mesh, 2 steps): 7 s on 16 vCPUs (Intel Xeon).", "r²SCAN+rVV10 single point with band energies, 2 runs (10 atoms, 3×3×3 k-mesh): 8 s (bands at 3 k-points) and 22 s (bands at 35 k-points) on 4 vCPUs (Intel Xeon).", "r²SCAN+rVV10+SOC single point with band energies, 2 runs (10 atoms, 16 k-points): 6 s (bands at 9 k-points) and 14 s (with a search for the band edges over many further k-points) on 16 vCPUs (Intel Xeon).", "Together these used 12 vCPU-minutes."]}}